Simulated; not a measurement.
{"formula": "Ag6MoF12", "space_group": "R-3", "property": "band gap", "method": {"name": "HSE06, without phonons or spin–orbit coupling", "program": "dft", "known_error": "In our tests HSE06 and r²SCAN disagreed on which magnets are half-metals, as on Co₂MnSi and Co₂FeSi, and we have no test of one spin's gap against measurement."}, "notes": ["HSE06 exaggerates a metal's splitting of the spins, and can make a half-metal of one that really has no such gap, or no moments.", "The calculation keeps the crystal's symmetry, so it could miss a gap that needs orbitals or charges to order, or atoms to pair.", "Spin–orbit coupling, which is left out, can open a gap in a partly filled 4d or 5d shell.", "An atomic sphere holds only a third to three quarters of a 4d or 5d ion's spin.", "The remaining notes are on the crystal's structure and ground state.", "Without a U, r²SCAN can turn an insulating oxide or halide with moments into a metal.", "r²SCAN can give a metal moments that are too large, or that the real one lacks, and can choose the wrong order."], "caution": "Some of these results are doubtful; see the notes after them.", "values": {"band_gap_eV": 0.0, "gap_of_one_spin_eV": 2.21, "sizes_of_the_largest_moments_within_atomic_spheres_μB": {"Mo": 0.55, "Ag": 0.11}}, "structure": {"cell": {"a": 10.235, "c": 9.829}, "sites": [["Ag", "18f", 0.0296, 0.242, 0.6408], ["Mo", "3a", 0, 0, 0], ["F", "18f", 0.0133, 0.2265, 0.3911], ["F", "18f", 0.0536, 0.1744, 0.8942]], "relaxed_in": "r²SCAN", "starting_structure": "a calculated one from the Alexandria database"}, "ground_state": {"method": "r²SCAN", "program": "dft", "energy_above_hull_meV_per_atom": 61, "band_gap_eV": 0.0, "magnetic_order": "ferrimagnetic", "kind_of_order_is_decided_in_this_method": false}, "notes_on_the_results": {"notes": ["It is a half-metal in HSE06: the spin of the negative moments has a gap of 2.21 eV, with the Fermi level about 0.4 eV above the gap's lower edge.", "HSE06's state is the lower of two that were found with the d or f orbitals filled differently, by 17 meV per atom.", "In r²SCAN it is a half-metal too.", "The remaining notes are on the crystal's structure and ground state.", "The magnetic order is undecided, since the lowest states are too close to rank with confidence."]}, "run_times": {"this_property": ["HSE06 single point with band energies (19 atoms, 54 k-points, bands at 3 k-points, spin-polarised): 16 min on 16 vCPUs (AMD EPYC).", "PBEsol+U single point (19 atoms, 3×3×3 k-mesh, spin-polarised): 26 s on 4 vCPUs (AMD EPYC).", "PBEsol+U single point (19 atoms, 3×3×3 k-mesh, spin-polarised): 32 s on 16 vCPUs (AMD EPYC).", "PBEsol+U search for the lowest filling of the orbitals (19 atoms, 3×3×3 k-mesh, spin-polarised, light settings): 7.9 min on 4 vCPUs (AMD EPYC).", "PBEsol+U single point (19 atoms, 3×3×3 k-mesh, spin-polarised): 10 s on 4 vCPUs (AMD EPYC).", "HSE06 single point with band energies (19 atoms, 54 k-points, bands at 3 k-points, spin-polarised): 1.8 min on 16 vCPUs (AMD EPYC).", "Together these used 5.4 vCPU-hours."]}}